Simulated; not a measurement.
{"step": "TaH(Cp)* → TaH* + (Cp)*", "abbreviations": {"Cp": "cyclopentadienyl, C5H5"}, "face": "ε-TaN(10-11)", "about": "Part of a network of reactions for the thermal atomic layer deposition of TaN on itself. The slab was cut from the crystal at rev-vdW-DF2's lattice (a = 5.210, c = 2.913 Å), and is 9.2 Å thick, with its lowest 58% of atoms held and N outermost. In rev-vdW-DF2 it had the lowest surface energy of 12 endings with the film's own formula, of 4 low-index faces that aren't polar, each in its smallest cell. In rev-vdW-DF2's tests of this slab with Cl, CO and an adatom, a finer k-mesh than the energies' moved an energy of adsorption by up to 0.02 eV (0.7%), a wider cell (where the site was the same) by 0.006 eV (0.3%), and more held layers by 0.03 eV (1.1%), where the percentages are of those energies' mean size. Vibrations are taken on a rigid slab, so by the reduced mass the stretch of a bond to one of its N, other than H's, can be a quarter or more too low. The film is taken to be this form of the crystal, though it may grow in another, or be amorphous.", "method": "Plane-wave PAW DFT in our DFT code. rev-vdW-DF2 made the structures and vibrations, from starts that learned potentials proposed, and r²SCAN+rVV10, optB88-vdW and RPBE are single points on those structures. optB88-vdW is close kin to rev-vdW-DF2, so their agreement shows little, and RPBE has no dispersion, so it binds large fragments too weakly. A star marks what is adsorbed. Each fragment is alone in its cell on a clean face, where a film that grows is crowded and rough. Energies are electronic, with no zero-point energy unless they say so. The slab is Ta48N48, with its lowest 56 atoms held, in a cell of 1.12 nm² by 27.5 Å, with a dipole correction. Its k-mesh is 2×2 shifted for structures and 3×3 shifted for energies, which are extrapolated from a Gaussian smearing of 0.2 eV. Each energy had a search for lower electronic states. rev-vdW-DF2's also tested for a magnet, and the other methods have spin only where it found one. Wavenumbers are with the slab held still, so by the reduced mass the stretch of a bond to one of its atoms is too low, by up to about half where that atom is much the lighter. Reactants and products are each at their lowest found, and apart, from runs that aren't among those timed here. Atoms count as bonded within 1.22 times the sum of their covalent radii plus 0.1 Å, and hollows of different stacking aren't told apart.", "search": "The learned potential PET-MAD began 32 scans, and refined the lowest, which it also tried at 24 other places. Another learned potential climbed from 32 copies of the lowest tops. DFT tried 2 of the lowest paths, and a lower one may exist. Moves between sites and conformers are taken to be faster than the step. One calculator jumped between all these structures, which is the likely cause of any warning on its trajectory's energy.", "known_errors": ["Against 15 barriers of small molecules on Ru, Rh, Ir and NiAl, derived from measurements (three are those of functionals that match molecular beams, one of them RPBE), the mean absolute error was 0.41 eV (46% of the mean size) in rev-vdW-DF2, 0.50 (55%) in r²SCAN+rVV10, 0.35 (39%) in optB88-vdW and 0.16 (18%) in RPBE. On average rev-vdW-DF2 put the 7 from the gas 0.56 eV (77%) too low, the 5 splittings on the surface 0.29 eV (31%) too low and the 3 recombinations 0.28 eV (22%) too high. In rev-vdW-DF2, 29 differences between them of over 0.2 eV (0.87 on average) were 58% off, and 86% had the right sign. So rev-vdW-DF2 missed our pass mark (0.2 eV and 25%, with differences under 50% off and 85% right in sign). RPBE met it. Trends between faces are barely tested. No measured case had a halogen, a precursor or a large ligand, or was on Mo or a silicide.", "In all 26 whole reactions that were checked against tabulated enthalpies (of metal halides, carbonyls and RuO₄), all four methods put the way from the gaseous precursor to the film too far uphill, by a mean 1.6 to 1.9 eV a molecule (47% to 57% of the mean size). Their spread doesn't show this error, and how it's shared among the steps is unknown.", "A random 162 steps were searched again on PET-MAD alone, about three times as hard and from another seed. In rev-vdW-DF2 its top was over 0.1 eV lower (about 14% of a typical barrier) in 24, and that much higher in 11. Only 10 of the lower ones were converged saddles that lead to the products, and those were at most 0.5 eV lower.", "As a test of the program alone, VASP made r²SCAN+rVV10 single points on the same structures for 1099 steps of smaller fragments without spin. Its barriers differed from our DFT code's by a mean 0.004 eV (0.6% of their mean size), and by at most 0.03."], "outcome": "On the lowest proposed path DFT couldn't converge this step's saddle, so the barrier is only an estimate, which may be too high or too low. The top is no stationary point: DFT relaxed it with its reacting coordinates held where PET-MAD's path was highest, and with springs on any other bond within the adsorbate that was about to part. Its distances from the slab were held too, as a first relaxation slid away from that point or was otherwise unsound. ", "reaction_energy_eV": {"rev-vdW-DF2": 1.07, "r²SCAN+rVV10": 1.08, "optB88-vdW": 1.13, "RPBE": 1.81, "range": "0.74 eV, 58% of their mean size (0.06 eV without RPBE)", "signs": "agree"}, "in_rev-vdW-DF2": {"apart": {"TaH(Cp)*": "Ta to 2 N and 4 Ta; H to 1 Ta", "TaH*": "Ta to 2 N and 4 Ta; H to 1 Ta", "(Cp)*": "C to 1 Ta (×2); C to 2 Ta; C to 3 Ta"}, "at_the_top": {"bonds_to_the_slab_Å": {"Ta1–N(s)": [1.96, 1.99], "Ta1–Ta(s)": [2.78, 2.82, 2.98, 3.37], "C2–Ta(s)": [2.75], "C4–Ta(s)": [2.31], "H12–Ta(s)": [1.93]}, "own_bonds_Å": {"C2–C4": 1.45, "C4–C6": 1.43, "C6–C8": 1.41, "C2–C10": 1.41, "C8–C10": 1.41, "Ta1–H12": 1.91}, "bader_charge_e": 0.19, "bader_charges_e": {"Ta1": 1.22, "C2": -0.2, "C4": -0.3, "C6": -0.06, "C8": -0.07, "C10": -0.06}, "work_function_eV": {"clean": 4.28, "with_it": 4.08}, "d_band_centre_of_the_bonded_atoms_when_clean_eV": 0.92, "largest_move_of_a_slab_atom_Å": 0.2, "wavenumbers_cm-1": "21 55 76 91 103 140 157 193 260 468 575 600 649 733 761 810 816 841 879 985 1003 1047 1055 1116 1229 1230 1322 1337 1411 1427 1438 2993 3091 3110 3126 3203"}}, "notes": ["Another path has a saddle in rev-vdW-DF2, at +1.14 eV from this top."], "run_times": ["a search for a fragment's poses with the learned potential PET-MAD (108 atoms): 935 s on 16 vCPUs (Intel Xeon).", "a search for a step's saddles with the learned potential PET-MAD (108 atoms): 3,065 s on 16 vCPUs (AMD EPYC).", "rev-vdW-DF2 search for a saddle and its ends in our DFT code, with the learned potential PET-MAD choosing the steps, 3 runs (108 atoms): 1,734 to 3,822 s each on 16 vCPUs (AMD EPYC, Intel Xeon).", "rev-vdW-DF2 relaxation of a slab in our DFT code (96 atoms): 72 s on 16 vCPUs (AMD EPYC).", "rev-vdW-DF2 single point on a slab in our DFT code, with a search for lower electronic states, 3 runs (96 to 108 atoms): 88 to 707 s each on 16 vCPUs (AMD EPYC, Intel Xeon).", "r²SCAN+rVV10 single point on a slab in our DFT code, with a search for lower electronic states, 2 runs (96 to 108 atoms): 280 to 370 s each on 16 vCPUs (AMD EPYC).", "optB88-vdW single point on a slab in our DFT code, with a search for lower electronic states, 2 runs (96 to 108 atoms): 127 to 134 s each on 16 vCPUs (AMD EPYC, Intel Xeon).", "RPBE single point on a slab in our DFT code, with a search for lower electronic states, 2 runs (96 to 108 atoms): 91 to 103 s each on 16 vCPUs (AMD EPYC, Intel Xeon).", "searches for saddles and their ends with a learned potential, and not DFT (108 atoms): 38 s on one shared H100.", "rev-vdW-DF2 relaxation of a held top in our DFT code, with the learned potential PET-MAD choosing the steps (108 atoms): 264 s on 16 vCPUs (Intel Xeon).", "rev-vdW-DF2 force constants of an adsorbate by finite differences in our DFT code, 2 runs (108 atoms): 1,113 to 2,950 s each on 16 vCPUs (AMD EPYC, Intel Xeon)."]}